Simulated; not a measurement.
{"formula": "SrCaTeSe", "space_group": "R3m", "property": "point defect", "of": {"defect": "Li on Sr's site"}, "method": {"name": "HSE06 supercell at one k-point, with the atoms held where r²SCAN+rVV10 left them after a search in PBEsol, and corrected for its size", "program": "VASP 6.6.1, with our DFT code for the band gap and the permittivities, and pydefect 0.10.1 for the correction", "known_error": "Only two deep acceptors' levels were checked, which were 0.06 and 0.13 eV deeper than measured; it binds localised holes less deeply than our study in r²SCAN, by up to 2 eV in the widest gaps."}, "notes": ["Charges from +1 to −1 were calculated, in a supercell of 48 atoms whose images lie 11.8 Å apart. There, at one mean-value k-point, away from Γ, VASP relaxed ten defect structures with PBEsol, and then, with r²SCAN+rVV10, the best at each charge that the defect held. A relaxation stops, often at its first step in the second functional, once it is predicted to gain under 4 meV more in the first or 8 meV in the second, and that gain is counted. One that runs out of steps may have up to 50 meV left. The size correction (after Kumagai and Oba) uses a static permittivity of 10.8 to 10.9 by axis.", "Only the nearest neighbours are listed, so longer bonds may be left out.", "The remaining notes are on the crystal's structure and ground state.", "The gap in r²SCAN+rVV10 is typically 20 to 30% too narrow, by our tests.", "With spin–orbit coupling a gap in r²SCAN+rVV10 is usually too narrow, so it needn't be nearer the real one than the gap without."], "caution": "Some of these results are doubtful; see the notes after them.", "structure": {"cell": {"a": 4.442, "c": 21.86}, "sites": [["Sr", "3a", 0, 0, 0], ["Ca", "3a", 0, 0, 0.4895], ["Te", "3a", 0, 0, 0.2401], ["Se", "3a", 0, 0, 0.7486]], "relaxed_in": "r²SCAN+rVV10", "starting_structure": "a calculated one from the Alexandria database"}, "values": {"host_band_gap_eV": 2.41, "stable_charges": [0, -1], "further_charges_may_be_stable": true, "transition_levels": [{"charges": "0/-1", "above_valence_band_eV": null, "below_conduction_band_eV": null}]}, "ground_state": {"method": "r²SCAN+rVV10", "program": "our DFT code", "energy_above_hull_meV_per_atom": 42, "magnetic_order": "none"}, "notes_on_the_results": {"notes": ["VASP then ran HSE06 on two of the defect's structures and on the perfect cell, with the atoms held. Those are the states that were stable in r²SCAN or might become so, and the hybrid hasn't tested any other charge. The valence-band top is the perfect cell's highest level, moved by r²SCAN's step from its k-point to the true top, and the gap of 2.4 eV is HSE06's by our DFT code. These values leave out spin–orbit coupling, which narrows the ground state's gap by 0.24 eV.", "As the Fermi level rises through the gap, the defect's charge goes from 0 to −1. (0/−1) isn't settled: at a charge of 0, the study in r²SCAN, with self-interaction taken out, traps its hole, and the hybrid binds it less than that study does, and by under 0.6 eV if at all, on a structure from that study. It isn't known whether the defect can turn positive.", "Counting from the valence-band top, the study from r²SCAN+rVV10's energies, in the same gap, has (0/−1) at 0.38 eV. That study's energy at a charge of 0 isn't plain r²SCAN's, whose self-interaction tends to spread a carrier. The trapped hole's energy is taken from its orbital, as calculated in the same structure without that carrier.", "At a charge of −1, it has 3 Te at 2.87 Å, where Sr had 3 Se at 3.13 Å and 3 Te at 3.28 Å (of which 3 Se are now 3.60 Å away), and lies 0.7 Å off the site.", "With self-interaction taken out, the study in r²SCAN traps a hole 0.38 eV from the valence-band top, at a charge of 0. Methods can differ by half an eV or more on such a carrier, even on one structure.", "These further numbers aren't settled. A state at a charge of 0 isn't counted, since a carrier is bound less than in r²SCAN with its self-interaction taken out. If it is counted, then by HSE06's own states, at 0 and −1, (0/−1) lies 0.11 eV above the valence-band top.", "No starting structure put a second hole into the first one's distortion, so a state with two may lie lower than any here, which would deepen its level or add one.", "HSE06 often makes so wide a gap too narrow, by a few tenths of an eV or, in the widest, by over 2 eV, so levels may lie further from one edge or both than is given, and one just inside the true gap may be missed."]}, "run_times": {"this_property": ["Our DFT code, r²SCAN single point, 2 runs (4 atoms): 6 s (108 k-points) and 10 s (338 k-points) on 4 vCPUs (AMD EPYC).", "Our DFT code, r²SCAN single point with band energies, 2 runs (4 atoms, 108 k-points): 8 s (bands at 8 k-points) and 13 s (bands at 69 k-points) on 4 vCPUs (AMD EPYC).", "Our DFT code, HSE06 single point (4 atoms, 108 k-points): 14 s on 16 vCPUs (AMD EPYC).", "Our DFT code, r²SCAN single point with band energies (4 atoms, 196 k-points, bands at 4 k-points): 7 s on 4 vCPUs (AMD EPYC).", "Our DFT code, r²SCAN DFPT Γ-point phonons, permittivity and Born charges with their ground state (4 atoms, 108 k-points, further k-points of its own for the field's response): 47 s on 4 vCPUs (AMD EPYC).", "pydefect, finite-size charge corrections, 17 runs: 1 to 3 s each on 4 vCPUs (AMD EPYC), summing to 33 s.", "Its runs, timed or not, include those on the perfect crystal, and the semilocal search for the defect's structures."]}}